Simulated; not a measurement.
{"formula": "BaFe2OS2", "space_group": "Pmmn", "property": "lattice thermal conductivity", "of": {"temperature_K": 300}, "method": {"name": "the phonons' Boltzmann equation with three-phonon, four-phonon and isotope scattering but none by spins, and wave-like tunnelling between branches, on forces from r²SCAN", "program": "The DFT code, phono3py 4.13 and FourPhonon 1.3, with our own scripts for the force constants", "known_error": "In our test of r²SCAN near 300 K on 44 crystals that are bonded in three dimensions, it lay typically 13% above single crystals' measured values and 50% above polycrystals', and one in ten was off by a factor of 2. None of those was a metal or a magnet, or held hydrogen."}, "notes": ["The crystal is taken as perfectly ordered, and any mixing of its elements on one kind of site, as in a solid solution, would usually lower the conductivity, and greatly if their masses differ widely.", "The conductivity is a mean over directions, for the perfect lattice as it is at 0 K, whether or not that survives to this temperature.", "The force constants were fitted to the forces in 58 randomly displaced supercells, with Born charges found by perturbation theory with PBEsol+U, on the crystal as relaxed in that, with a U of 3.5 eV on Fe.", "The strongest bonds set the cubic forces' share, which says little of a loosely held atom.", "The carriers' medians are weighted by the heat that each mode carries, and that of the free path needn't be the product of the other two. These medians follow whichever modes still carry the heat, so more scattering can raise them.", "Branches are counted from the lowest at each wavevector.", "The phonons' mesh has 675 wavevectors, and a listed mode's share of the heat is that of all its equivalent wavevectors together. The modes nearest Γ also stand for the longer waves that the mesh misses, so their shares, and those of the lowest frequencies, depend on the mesh.", "Tunnelling between branches is in the conductivity, and is left out of the shares of the heat and of the medians.", "The heat capacity and the diffusivity too are the vibrations' alone.", "Wavevectors q are in the reciprocal axes of the conventional cell.", "The remaining notes are on the crystal's structure and ground state.", "r²SCAN can choose the wrong magnetic order, or give one to a crystal that really has none.", "r²SCAN puts the magnetic metals Cr, Fe and Co too low in energy beside many of their compounds, so this crystal's energy above the hull may be too high."], "caution": "The crystal's structure or ground state is in some doubt; see the notes after the results.", "values": {"conductivity_W_per_m_K": 4.3, "conductivity_by_axis_W_per_m_K": {"a": 5.5, "b": 4.0, "c": 3.5}, "isotopically_pure_conductivity_W_per_m_K": 4.3, "conductivity_in_100_nm_grains_W_per_m_K": 2.7, "conductivity_by_axis_within_one_100_nm_grain_W_per_m_K": {"a": 3.7, "b": 2.4, "c": 2.1}, "frequency_below_which_heat_is_carried_in_100_nm_grains_cm-1": {"50%": 60, "90%": 131}, "percent_of_heat_by_the_lowest_three_branches_in_100_nm_grains": 59, "lattice_thermal_diffusivity_mm2_per_s": 2.4, "isochoric_heat_capacity_MJ_per_m3_K": 1.82, "heat_carriers": {"median_free_path_nm": 47, "median_speed_km_per_s": 2.3, "median_lifetime_ps": 16, "percent_of_heat_capacity_that_carries_half_the_heat": 0.92}, "frequency_below_which_heat_is_carried_cm-1": {"50%": 45, "90%": 108}, "percent_of_heat_by_frequency_cm-1": {"0 to 20": 8, "20 to 40": 36, "40 to 60": 21, "60 to 80": 16, "80 to 100": 7, "100 to 120": 4, "120 to 140": 2, "140 to 160": 2, "over 160": 3}, "percent_of_heat_by_branch": {"1": 26, "2": 22, "3": 24, "4": 5, "5": 7, "6": 2, "7 to 36": 14}, "modes_that_carry_the_most_heat": [{"branch": 3, "at": "q = (1/15, 0, 0)", "equivalent_wavevectors": 2, "frequency_cm-1": 27, "speed_km_per_s": 4.7, "lifetime_ps": 71, "percent_of_heat": 3.1}, {"branch": 3, "at": "q = (0, 0, 1/9)", "equivalent_wavevectors": 2, "frequency_cm-1": 24, "speed_km_per_s": 4.2, "lifetime_ps": 86, "percent_of_heat": 3.1}, {"branch": 2, "at": "q = (1/15, 0, 1/9)", "equivalent_wavevectors": 4, "frequency_cm-1": 22, "speed_km_per_s": 2.7, "lifetime_ps": 110, "percent_of_heat": 2.8}, {"branch": 1, "at": "q = (1/15, 1/5, 0)", "equivalent_wavevectors": 4, "frequency_cm-1": 23, "speed_km_per_s": 2.4, "lifetime_ps": 110, "percent_of_heat": 2.7}, {"branch": 3, "at": "q = (0, 1/5, 0)", "equivalent_wavevectors": 2, "frequency_cm-1": 30, "speed_km_per_s": 4.2, "lifetime_ps": 54, "percent_of_heat": 2.5}, {"branch": 1, "at": "q = (0, 1/5, 1/9)", "equivalent_wavevectors": 4, "frequency_cm-1": 19, "speed_km_per_s": 2.0, "lifetime_ps": 130, "percent_of_heat": 2.2}, {"branch": 3, "at": "q = (0, 1/5, 1/9)", "equivalent_wavevectors": 4, "frequency_cm-1": 40, "speed_km_per_s": 4.2, "lifetime_ps": 30, "percent_of_heat": 2.1}, {"branch": 2, "at": "q = (1/15, 1/5, 1/9)", "equivalent_wavevectors": 8, "frequency_cm-1": 29, "speed_km_per_s": 2.5, "lifetime_ps": 43, "percent_of_heat": 1.9}], "heat_capacity_weighted_anharmonic_linewidth_percent_of_frequency": 1.9, "cubic_forces_at_classical_thermal_displacements_percent_of_harmonic": 24, "four_phonon_percent_of_heat_carrying_phonons_scattering": 7, "tunnelling_percent_of_conductivity": 3}, "structure": {"origin_choice": 2, "cell": {"a": 3.956, "b": 9.447, "c": 6.528}, "sites": [["Ba", "2a", 0.25, 0.25, 0.011], ["Fe", "4e", 0.25, 0.5729, 0.3872], ["O", "2b", 0.25, 0.75, 0.2607], ["S", "4e", 0.25, 0.5405, 0.7374]], "relaxed_in": "r²SCAN", "starting_structure": "a calculated one from the Materials Project"}, "ground_state": {"method": "r²SCAN", "program": "dft", "energy_above_hull_meV_per_atom": 16, "magnetic_order": "antiferromagnetic"}, "notes_on_the_results": {"notes": ["The forces are those of the antiferromagnetic state that was calculated, at 0 K. Its spins then have less symmetry than the crystal, so the fit averages the force constants over their domains, and misses the harmonic forces by 2.8%. Heat that the spins carry is left out, and so is their scattering of phonons. That scattering would lower the lattice's part, above all where the spins are disordered. In our test at 300 K, MnF₂, MnO and MnTe, and NiO and Fe₂O₃ with a U, came out at 0.7 to 1.4 times their measured conductivities, but Cr₂O₃ at 3.4 times.", "The conductivity would be 8% higher without four-phonon scattering, and 1% lower in the relaxation-time approximation.", "Our own correction for the longest sound waves, which phono3py's mesh samples poorly, gives 14% of the conductivity.", "The grains' walls are taken to scatter every phonon. The conductivity in grains includes 0.12 W/(m K) of tunnelling, which was calculated again with the walls' scattering added to the modes' widths. The values by axis within one grain include tunnelling.", "By the fitted force constants, the lowest optical mode at Γ is 68 cm⁻¹, moving the atoms mostly along c, with 85% of its kinetic energy on Ba; and the lowest mode of the waves that double the cell, at q = (0, 1/2, 0), is 41 cm⁻¹, moving the atoms mostly along c, with 49% of its kinetic energy on Ba, 31% on Fe and 16% on S. A mode can be low because its atoms are heavy, so these shares needn't show which atom is held most loosely.", "A separate calculation of its harmonic spectrum, by frozen waves, found no imaginary mode at its own wavevectors.", "The remaining notes are on the crystal's structure and ground state.", "In its magnetic order, a distortion strains the crystal by up to 0.8% and shifts atoms by up to 0.04 Å, which is averaged out in the structure that is given.", "Without a U, the gap in r²SCAN of a compound with moments on an open d shell can be several times too narrow."]}, "run_times": {"this_property": ["Drawing of randomly displaced supercells: 2 s on 4 vCPUs (Intel Xeon).", "r²SCAN single point, 62 runs (spin-polarised): from 56 s (96 atoms, 3 k-points) to 7.2 min (120 atoms, 9 k-points) on 16 vCPUs (AMD EPYC), summing to 2.7 h.", "PBEsol+U single point, 4 runs (24 atoms, spin-polarised): from 10 s (12 k-points, light settings) to 21 s (24 k-points) on 4 vCPUs (AMD EPYC), summing to 66 s.", "PBEsol+U single point (24 atoms, 72 k-points, spin-polarised): 25 s on 16 vCPUs (AMD EPYC).", "PBEsol+U search for the lowest filling of the orbitals, 2 runs (24 atoms, 6 k-points, spin-polarised, light settings): 15 to 60 s each on 4 vCPUs (AMD EPYC).", "PBEsol+U relaxation (24 atoms, 24 k-points, spin-polarised, 7 steps): 21 s on 16 vCPUs (AMD EPYC).", "PBEsol+U single point with band energies, 3 runs (24 atoms, 72 k-points, spin-polarised): from 33 s (bands at 34 k-points) to 52 s (bands at 71 k-points) on 16 vCPUs (AMD EPYC), summing to 2.0 min.", "PBEsol+U DFPT permittivity and Born charges with their ground state (24 atoms, 36 k-points, 144-point k-mesh for the field's response in a reduced basis, spin-polarised): 11 min on 16 vCPUs (AMD EPYC).", "phono3py and FourPhonon, phonon Boltzmann transport with three-phonon scattering and randomly sampled four-phonon processes, after a fit of force constants to given forces (12 atoms, 675 three-phonon q-points): 3.6 min on 16 vCPUs (Intel Xeon).", "Together these used 48 vCPU-hours."]}}